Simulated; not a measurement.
{"formula": "Nb4Ru5Ir4", "space_group": "I4/m", "property": "Bader charges", "method": {"name": "r²SCAN, with Bader's analysis of the density", "program": "our DFT code", "known_error": "In our tests on over 100 crystals, our DFT code's and VASP's mean charges of an element differed by 0.01 e in the median, and by about 0.3 e at most, in perchlorates, where our DFT code's match a calculation with all the electrons."}, "notes": ["Sites are numbered by element in the order of the structure's list, and are given only where an element's atoms differ by 0.05 e or more.", "A Bader charge is not an oxidation state: in a salt it's usually smaller, and in an alloy it also counts how the atoms share the space.", "Our own script averages the atoms' charges, and gives any maximum of the density on a bond between two like atoms of a non-metal or metalloid to those atoms.", "Electrons between the atoms, as in an electride, count as an atom's unless the density has a maximum there.", "The values leave out spin–orbit coupling."], "structure": {"cell": {"a": 10.012, "c": 3.892}, "sites": [["Nb", "8h", 0.1385, 0.2218, 0], ["Ru", "2a", 0, 0, 0], ["Ru", "8h", 0.3082, 0.4646, 0], ["Ir", "8h", 0.0804, 0.6113, 0]], "relaxed_in": "r²SCAN", "starting_structure": "a calculated one from the Alexandria database"}, "values": {"mean_charges_e": {"Nb": 1.36, "Ru": -0.46, "Ir": -0.78}, "charges_of_unlike_sites_e": {"Ru1": -0.54, "Ru2": -0.44}, "mean_basin_volumes_Å3": {"Nb": 12.3, "Ru": 15.3, "Ir": 17.3}}, "ground_state": {"method": "r²SCAN", "program": "our DFT code", "energy_above_hull_meV_per_atom": 89, "magnetic_order": "none"}, "run_times": {"this_property": ["Our DFT code, r²SCAN single point with Bader charges (13 atoms, 648 k-points): 18 s on 16 vCPUs (Intel Xeon)."]}}